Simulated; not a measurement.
{"formula": "HfNiIrAl", "space_group": "F-43m", "property": "surface energy and work function", "of": {"face": "(1 0 0)", "terminations": ["half a plane of NiIr, with HfAl at 1.55 Å beneath it as cut", "half a plane of NiIr, with HfAl at 1.55 Å beneath it as cut"]}, "method": {"name": "r²SCAN on a slab", "program": "dft", "known_error": "In our r²SCAN tests on four faces of Fe and Ni, work functions were 0.25 to 1.0 eV too low, and Fe's mean surface energy matched measurement; other magnets' are untested."}, "notes": ["The slab was started in the crystal's magnetic order, and no other was tried at the face.", "The surface stress is rough: in our test on one face of a metal, it went from 0.8 to 1.9 N/m with the mesh and the thickness.", "The moments are sizes, for each element's outermost atoms, however deep those lie. Each is within a sphere whose radius is about 0.4 of its atom's shortest bond, so a change in that bond at the face changes the value by that alone.", "The cut leaves half of one plane on each side, and a face that ends in a whole plane can have very different values.", "The cut breaks 20.8 Ni–Ir (3.10 Å), 10.4 Hf–Al (3.10 Å), 10.4 Hf–Ir (2.68 Å), 10.4 Hf–Ni (2.68 Å), 10.4 Ir–Al (2.68 Å) and 10.4 Ni–Al (2.68 Å) bonds per nm², for the two new faces together.", "The slab's two sides end in the same planes, but their atoms may lie differently, so its energy and stress are their means, and any pair of numbers has one for each.", "The slab is bare and stoichiometric. A learned potential (PET-OMat) chose its cut and starting positions, from which r²SCAN relaxed it, with its middle held. A reconstruction may have been missed, and no other thickness was tried.", "The values leave out spin–orbit coupling.", "The remaining notes are on the crystal's structure and ground state.", "r²SCAN can give a metal moments that are too large, or that the real one lacks, and can choose the wrong order."], "structure": {"cell": {"a": 6.195}, "sites": [["Hf", "4a", 0, 0, 0], ["Ni", "4c", 0.25, 0.25, 0.25], ["Ir", "4d", 0.75, 0.75, 0.75], ["Al", "4b", 0.5, 0.5, 0.5]], "relaxed_in": "r²SCAN", "starting_structure": "a calculated one from the Alexandria database", "slab": {"atoms": 32, "thickness_A": 12.4, "surface_cell": {"a": 4.38, "b": 8.76, "gamma": 90.0}}}, "values": {"mean_surface_energy_J_per_m2": 2.58, "work_function_eV": [4.29, 4.31], "mean_tensile_surface_stress_averaged_over_directions_N_per_m": 2.4, "outer_atoms_move_out_from_slab_middle_A": [{"Ir": -0.23, "Ni": -0.32}, {"Ir": -0.27, "Ni": -0.37}], "moment_within_spheres_of_topmost_atoms_μB": [{"Ni": 0.09}, {"Ni": 0.34}], "their_moment_within_spheres_in_the_crystal_μB": [{"Ni": 0.67}, {"Ni": 0.67}]}, "ground_state": {"method": "r²SCAN", "program": "dft", "energy_above_hull_meV_per_atom": 9, "magnetic_order": "antiferromagnetic"}, "notes_on_the_results": {"notes": ["Another cut of this face gives 2.64 J/m², as the mean of its two sides.", "The remaining notes are on the crystal's structure and ground state.", "Spin–orbit coupling takes the ground state's density of states at the Fermi level from 0.05 to 0.10 per eV per atom."]}, "run_times": {"this_property": ["The learned potential PET-OMat, first guess at the structure, which DFT may not use (8 atoms): 9 s on 4 vCPUs (AMD EPYC).", "The learned potential PET-OMat, screening and relaxations of candidate slabs, 3 runs (at most 96 atoms): from 37 s (1 face) to 86 s (8 faces) on 16 vCPUs (AMD EPYC), summing to 2.8 min.", "r²SCAN relaxation in a fixed cell, 10 runs (spin-polarised, cell with vacuum): from 31 s (16 atoms, 81 k-points, 4 steps) to 8.9 min (32 atoms, 45 k-points, 6 steps) on 16 vCPUs (Intel Xeon), summing to 33 min.", "r²SCAN single point, 9 runs (spin-polarised): from 45 s (16 atoms, 169 k-points, cell with vacuum) to 7.2 min (32 atoms, 104 k-points, cell with vacuum) on 16 vCPUs (Intel Xeon), summing to 33 min.", "Together these used 18 vCPU-hours.", "These runs were for 5 cuts of its faces together."]}}